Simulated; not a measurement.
{"formula": "La2SbSe5", "space_group": "Pbam", "property": "plasma frequency and Fermi velocity", "method": {"name": "r²SCAN+rVV10", "program": "The DFT code and BoltzTraP2 26.3.1", "known_error": "In our tests on 28 metals, its plasma frequencies missed the measured ones by 13% in the median and were mostly too high, most of all in the magnets Fe and FeSn, at 1.7 and 2.6 times the measured."}, "notes": ["BoltzTraP2 interpolated the bands from 102 irreducible k-points. The sums over the Fermi surface are at 300 K, without spin–orbit coupling. The plasma frequency is Drude's, unscreened. All electrons are taken to have one mean free path λ, which isn't calculated. Correlations that make electrons heavier are left out."], "structure": {"cell": {"a": 8.068, "b": 11.865, "c": 4.3}, "sites": [["La", "4g", 0.0742, 0.3302, 0], ["Sb", "2b", 0, 0, 0.5], ["Se", "2d", 0, 0.5, 0.5], ["Se", "4g", 0.1971, 0.0666, 0], ["Se", "4h", 0.149, 0.7905, 0.5]], "relaxed_in": "r²SCAN+rVV10", "starting_structure": "a calculated one from the Alexandria database"}, "values": {"plasma_frequency_eV": 2.0, "rms_fermi_velocity_1e5_m_per_s": 3.8, "resistivity_times_mean_free_path_1e-16_ohm_m2": 54.1, "lowest_plasma_frequency_eV": 1.14, "highest_plasma_frequency_eV": 2.68, "resistivity_times_mean_free_path_along_best_axis_1e-16_ohm_m2": 28.1, "resistivity_times_mean_free_path_along_worst_axis_1e-16_ohm_m2": 175}, "ground_state": {"method": "r²SCAN+rVV10", "program": "dft", "energy_above_hull_meV_per_atom": 8, "magnetic_order": "none"}, "notes_on_the_results": {"notes": ["The plasma frequency is 2.68 eV along c, 1.86 along a and 1.14 along b, with a root mean square of 2.00. On their own k-mesh, these sums have 0.27 states per eV and atom at the Fermi level.", "The resistivity times λ is 28.1 × 10⁻¹⁶ Ω m² along c, 70.6 along a and 175 along b, with a harmonic mean of 54.1."]}, "run_times": {"this_property": ["r²SCAN+rVV10 single point with band energies, 3 runs (16 atoms, 120 k-points): from 17 s (bands at 45 k-points) to 55 s (bands at 320 k-points) on 16 vCPUs (AMD EPYC), summing to 99 s.", "BoltzTraP2, band interpolation and Boltzmann transport, 2 runs (16 atoms, 4 bands): 3 s (45 irreducible k-points) and 4 s (102 irreducible k-points) on 4 vCPUs (Intel Xeon).", "Together these used 27 vCPU-minutes."]}}